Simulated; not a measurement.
{"formula": "Ba4SbAsO", "space_group": "I4mm", "property": "relaxed structure and formation energy", "method": {"name": "r²SCAN+rVV10", "program": "dft", "known_error": "On compounds with a large volume per atom in our tests, it missed measured formation enthalpies by 0.06 eV per atom and volumes by 1.7% on average. Its competing phases and elements may have used any of our builds. Put on one zero, their energies agreed within 0.13 meV per atom in nine of ten, but about one magnetic run in fifty ended in another state."}, "notes": ["A learned potential took the relaxation's first steps, and DFT finished it. No distortion of lower symmetry was looked for, except any that an order of spins or orbitals brings, so the crystal may be unstable against one.", "The values with spin–orbit coupling rest on a further run, with no atom moved. All the others leave it out.", "The hull is built from a list of measured and predicted phases of these elements, in the same method. Most of those were relaxed by a learned potential and then loosely by DFT, which in a few left the potential's cell as it was.", "A label such as Ba1 counts that element's sites, in the structure's order.", "The formation energy is relative to bcc Ba, rhombohedral Sb, grey As and O₂ molecules.", "Our list of phases has no other structure of this formula, so none was compared.", "Without spin–orbit coupling, a narrow gap in r²SCAN+rVV10 of a compound of Sb, Te, Hg or Tl can be too wide as well as too narrow.", "With spin–orbit coupling a gap in r²SCAN+rVV10 is usually too narrow, so it needn't be nearer the real one than the gap without."], "values": {"formation_energy_eV_per_atom": -1.815, "energy_above_hull_meV_per_atom": 0, "cohesive_energy_eV_per_atom": 4.33, "band_gap_eV": 0.92, "gap_is_direct": true, "least_direct_gap_eV": 0.92, "density_g_per_cm3": 5.24, "volume_Å3_per_atom": 34.49, "magnetic_order": "none", "formation_energy_with_spin_orbit_eV_per_atom": -1.816, "band_gap_with_spin_orbit_eV": 0.78, "least_direct_gap_with_spin_orbit_eV": 0.78, "dimensions_of_bonding": 3, "is_polar": true, "nearest_neighbours_Å": {"Ba–O": 2.59, "Ba–As": 3.25, "Ba–Sb": 3.55}, "neighbours": {"Ba1": "1 O at 2.59 Å, 1 Sb at 3.55 Å and 4 As at 3.70 Å", "Ba2": "1 As at 3.25 Å and 4 Sb at 3.76 Å", "Ba3": "2 O at 2.60 Å (163° apart), 2 As at 3.48 Å, 4 Ba at 3.64 Å and 2 Sb at 3.65 Å", "Sb": "9 Ba (1 at 3.55, 4 at 3.65 and 4 at 3.76 Å)", "As": "9 Ba (1 at 3.25, 4 at 3.48 and 4 at 3.70 Å)", "O": "5 Ba (1 at 2.59 and 4 at 2.60 Å) [OBa₅ square pyramid]"}, "lowest_mixture_of_other_formulas": [{"formula": "Ba4As2O", "space_group": "I4mm", "share_of_atoms": 0.5, "formation_energy_eV_per_atom": -1.807, "structure_is_by_analogy": true}, {"formula": "Ba4Sb2O", "space_group": "I4mm", "share_of_atoms": 0.5, "formation_energy_eV_per_atom": -1.814, "structure_is_by_analogy": true}], "energy_above_that_mixture_meV_per_atom": -5}, "structure": {"cell": {"a": 5.152, "c": 18.189}, "sites": [["Ba", "2a", 0, 0, 0], ["Ba", "2a", 0, 0, 0.3555], ["Ba", "4b", 0, 0.5, 0.163], ["Sb", "2a", 0, 0, 0.8051], ["As", "2a", 0, 0, 0.5342], ["O", "2a", 0, 0, 0.1422]], "relaxed_in": "r²SCAN+rVV10", "before_relaxation": {"source": "a calculated one from the Open Quantum Materials Database", "space_group": "I4mm", "cell": {"a": 5.216, "c": 18.31}, "sites": [["Ba", "2a", 0, 0, 0], ["Ba", "2a", 0, 0, 0.3563], ["Ba", "4b", 0, 0.5, 0.1641], ["Sb", "2a", 0, 0, 0.8055], ["As", "2a", 0, 0, 0.5348], ["O", "2a", 0, 0, 0.1427]]}}, "notes_on_the_results": {"notes": ["Through its 4 As and 1 O, Ba1 shares faces with 4 Ba, edges with 4 Ba, and corners with 16 Ba (Ba–As–Ba 80 to 161°). Through its 1 As, Ba2 shares corners with 8 Ba (Ba–As–Ba 80 to 132°). Through its 2 As and 2 O, Ba3 shares faces with 2 Ba, edges with 4 Ba, and corners with 10 Ba (Ba–As/O–Ba 95 to 163°). That count leaves out Sb.", "The relaxed crystal is itself among the listed phases, one from OQMD.", "No moments survive from a start with parallel spins.", "The band gap is direct, at the zone-boundary point k = (0, 0, 1). Here k is in the reciprocal axes of the conventional cell."]}, "run_times": {"relaxation_and_ground_state": ["The learned potential PET-MAD, first guess at the structure, which DFT may not use (7 atoms): 13 s on 4 vCPUs (AMD EPYC).", "r²SCAN+rVV10 single point, 3 runs (7 atoms): from 7 s (147 k-points) to 15 s (75 k-points, spin-polarised) on 4 vCPUs (AMD EPYC), summing to 29 s.", "r²SCAN+rVV10 relaxation (7 atoms, 75 k-points, 5 steps): 15 s on 4 vCPUs (AMD EPYC).", "r²SCAN+rVV10 single point with band energies, 2 runs (7 atoms, 75 k-points): 9 s (bands at 11 k-points) and 13 s (bands at 50 k-points) on 4 vCPUs (AMD EPYC).", "r²SCAN+rVV10+SOC single point with band energies (7 atoms, 32 k-points, bands at 8 k-points): 16 s on 4 vCPUs (AMD EPYC).", "r²SCAN+rVV10+SOC single point with band energies (7 atoms, 32 k-points, with a search for the band edges over many further k-points): 17 s on 16 vCPUs (AMD EPYC).", "Together these used 11 vCPU-minutes."]}}